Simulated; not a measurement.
{"formula": "Zr5TaZn4", "space_group": "P4/mmm", "property": "electric field gradients and quadrupole couplings", "method": {"name": "r²SCAN", "program": "dft", "known_error": "In our tests on 74 crystals, none a known magnet or with a U, 83 quadrupole couplings lay typically 10% from the measured ones, but small ones can be far off, and in four salts with nearly degenerate d orbitals Fe's Mössbauer splittings were mostly 1.6 to 3 times too large."}, "notes": ["The gradients are for atoms at rest. Vzz is the tensor's principal value of largest size. A coupling is the size of eQVzz/h, for the isotope's tabulated quadrupole moment Q (Stone, IAEA, INDC(NDS)-0833, 2021). A site's number counts its element's sites in the structure's order.", "Spin–orbit coupling is left out, which can move the gradients at and beside Ta. In our tests it moved some heavy elements' by next to nothing, and Bi's in Bi₂Se₃ by over half.", "The gradients are those of the magnetic state, whose order, uneven filling of the orbitals or slight distortion can give a site a gradient or an asymmetry that the structure's symmetry forbids. Where it makes a site's atoms differ, the largest is given. An NQR line leaves out the hyperfine field of that order, which would split it.", "The remaining notes are on the crystal's structure and ground state.", "The magnetic orders were compared without spin–orbit coupling, which is strong on Ta, and can change which is lowest."], "caution": "Some of these results are doubtful; see the notes after them.", "values": {"sites": {"Zr1": {"Vzz_1e21_V_per_m2": null}, "Zr2": {"Vzz_1e21_V_per_m2": null}, "Zr3": {"Vzz_1e21_V_per_m2": 0.69, "asymmetry": 0.0, "isotope": "91Zr", "quadrupole_coupling_size_MHz": 2.96, "highest_NQR_line_MHz": 0.887}, "Ta": {"Vzz_1e21_V_per_m2": 18.1, "asymmetry": 0.0, "isotope": "181Ta", "quadrupole_coupling_size_MHz": 1390, "highest_NQR_line_MHz": 298}, "Zn1": {"Vzz_1e21_V_per_m2": -0.24, "asymmetry": 0.0, "Vzz_axis": "along c", "isotope": "67Zn", "quadrupole_coupling_size_MHz": 0.699, "highest_NQR_line_MHz": 0.21}, "Zn2": {"Vzz_1e21_V_per_m2": 0.24, "asymmetry": 0.0, "Vzz_axis": "along c", "isotope": "67Zn", "quadrupole_coupling_size_MHz": 0.705, "highest_NQR_line_MHz": 0.212}}}, "structure": {"cell": {"a": 3.331, "c": 17.027}, "sites": [["Zr", "1a", 0, 0, 0], ["Zr", "2g", 0, 0, 0.1956], ["Zr", "2g", 0, 0, 0.3931], ["Ta", "1d", 0.5, 0.5, 0.5], ["Zn", "2h", 0.5, 0.5, 0.0973], ["Zn", "2h", 0.5, 0.5, 0.2931]], "relaxed_in": "r²SCAN", "starting_structure": "a calculated one from the Alexandria database"}, "ground_state": {"method": "r²SCAN", "program": "dft", "energy_above_hull_meV_per_atom": 40, "magnetic_order": "antiferromagnetic"}, "notes_on_the_results": {"notes": ["In 10²¹ V/m², Vzz comes out as −0.17 (asymmetry 0.00) at Zr1 and +0.6 (asymmetry 0.00) at Zr2. That isn't given as a value, since it changes much with the k-points.", "At Zn1, a coarser mesh of k-points changes the gradient by 22%.", "At Zn2, a coarser mesh of k-points changes the gradient by 11%.", "At Zr3 and Ta, a coarser mesh of k-points may change the gradient by up to a quarter, or by 0.04 × 10²¹ V/m² where it is small.", "The remaining notes are on the crystal's structure and ground state.", "Only some starts reach its moments, and DFT often gives such a metal moments that the real one lacks, so this one's may not be real."]}, "run_times": {"this_property": ["r²SCAN single point with electric field gradients, 2 runs (40 atoms, spin-polarised): 79 s (81 k-points) and 2.8 min (121 k-points) on 16 vCPUs (AMD EPYC)."]}}